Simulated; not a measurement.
{"formula": "HgS", "space_group": "F-43m", "property": "Seebeck coefficient against doping and temperature", "of": {"carriers": "holes"}, "method": {"name": "Boltzmann equation at a constant relaxation time, on HSE06's bands with spin–orbit coupling", "program": "The DFT code and BoltzTraP2 26.3.1", "known_error": "In our tests on five undoped semimetals at 300 K, it had the wrong sign in two, and missed the measured coefficients by 8 to 79 μV/K, while it gave another, Fe₂VAl, a false gap of about 1 eV. In later tests with the DFT code on ScAs and WSi₂, whose bands overlap by over 1 eV, it had the right signs, and missed their small coefficients by up to 7 μV/K. In our tests on 16 doped crystals with gaps under 1 eV in r²SCAN, it missed 66 measured coefficients by 20 μV/K in the median, and nine in ten by under 70. Our tests had bands that were fitted to HSE06's levels at fewer k-points."}, "notes": ["The undoped values hang on the gap, and the coefficient above all on the assumption that electrons and holes have the same relaxation time. At 300 K they hold only for a perfect crystal, since a real one's defects can outnumber so few carriers.", "Each mass is that of one parabolic band with as many holes and the same conductivity or Seebeck coefficient. Those are of the holes alone, and count the undoped crystal's own among them.", "While one sign of carrier conducts, the coefficient depends on how the relaxation time changes with energy, and not on its length. The second set of values has scattering in proportion to the density of states, which in doped crystals missed measurements by more, nearly always falling short, and sometimes had the wrong sign.", "Doping only moves the Fermi level in the static crystal's bands, which is crude at 10²¹ per cm³. Phonon drag and polarons are left out, and whether the crystal can be so doped or so heated isn't calculated.", "The remaining notes are on the crystal's structure and ground state.", "A real form can lie above another if it is made at high pressure or temperature. DFT can also misrank two forms, as r²SCAN puts rutile above anatase, and hcp Co above bcc."], "caution": "Some of these results are doubtful; see the notes after them.", "values": {"net_doping_per_cm3": [1e+18, 1e+19, 1e+20, 1e+21], "seebeck_coefficient_microvolt_per_K": {"300 K": [546, 350, 169, 50], "600 K": [163, 435, 252, 94], "900 K": [-104, 284, 302, 131]}, "seebeck_coefficient_with_scattering_by_density_of_states_microvolt_per_K": {"300 K": [429, 260, 119, 31], "600 K": [-333, -159, 185, 62], "900 K": [-166, -255, 10, 88]}, "conductivity_over_relaxation_time_1e18_per_ohm_m_s": {"300 K": [0.042, 0.42, 4.2, 39], "600 K": [0.08, 0.41, 4.0, 38], "900 K": [0.58, 0.55, 3.9, 38]}, "undoped_seebeck_coefficient_microvolt_per_K": {"300 K": -481, "600 K": -217, "900 K": -137}, "undoped_seebeck_coefficient_with_scattering_by_density_of_states_microvolt_per_K": {"300 K": -541, "600 K": -237, "900 K": -149}, "undoped_conductivity_over_relaxation_time_1e18_per_ohm_m_s": {"300 K": 0.0015, "600 K": 0.13, "900 K": 0.68}, "undoped_carriers_of_each_sign_per_cm3": {"300 K": 2700000000000000.0, "600 K": 3e+17, "900 K": 1.9e+18}, "fermi_level_below_the_valence_band_top_eV": {"300 K": [-0.09, -0.02, 0.05, 0.23], "600 K": [-0.24, -0.12, 0.01, 0.22], "900 K": [-0.35, -0.24, -0.05, 0.2]}, "conductivity_mass_in_electron_masses": {"300 K": [0.66, 0.67, 0.67, 0.73], "600 K": [0.69, 0.69, 0.7, 0.74], "900 K": [0.71, 0.71, 0.72, 0.75]}, "seebeck_mass_in_electron_masses": {"300 K": [1.5, 1.5, 1.6, 1.7], "600 K": [1.6, 1.6, 1.6, 1.7], "900 K": [1.6, 1.6, 1.6, 1.7]}, "highest_power_factor_over_relaxation_time_1e10_W_per_m_K2_s": {"300 K": 12, "600 K": 35, "900 K": 65}, "doping_at_that_power_factor_per_cm3": {"300 K": 2e+20, "600 K": 5e+20, "900 K": 1e+21}, "seebeck_coefficient_at_that_power_factor_microvolt_per_K": {"300 K": 135, "600 K": 129, "900 K": 131}, "gap_of_these_bands_eV": 0.36}, "structure": {"cell": {"a": 5.895}, "sites": [["Hg", "4a", 0, 0, 0], ["S", "4c", 0.25, 0.25, 0.25]], "relaxed_in": "r²SCAN+rVV10", "starting_structure": "a measured one from the Crystallography Open Database"}, "ground_state": {"method": "r²SCAN+rVV10", "program": "dft", "energy_above_hull_meV_per_atom": 42, "magnetic_order": "none"}, "notes_on_the_results": {"notes": ["HSE06's levels were calculated at every k-point. A rough fit to them, from r²SCAN's bands, served only to choose the first of those k-points.", "The bands have a gap of 0.36 eV, against a gap of 0.04 eV in r²SCAN with spin–orbit coupling.", "Within 0.3 eV of their top, the valence bands have maxima at Γ (one valley) and at Γ (one valley, shared by 2 bands, 0.05 eV lower).", "The sums count the calculated bands' states within 1.2 eV of the band edges, with BoltzTraP2's limit on the Fermi function's argument (fd._FD_XMAX) set to 60. For the second set, our script finds the mean squared velocity at each energy in bins of 0.005 meV, on up to eight randomly shifted k-meshes.", "BoltzTraP2 interpolated the bands from 126 k-points that symmetry leaves distinct, and misses further points near the edges by about 3 meV. As a check, the sums were repeated with those further points in the interpolation, with other random shifts. That changes the given tables of Seebeck coefficients and conductivities by 2% or less, with a coefficient's size taken as at least 86 μV/K and at most 500.", "If the real crystal has a gap, even HSE06 may leave it too narrow or closed, since the structure was relaxed without one, which can move the bonds that set it.", "The undoped crystal's own electrons and holes change the coefficient by 10 μV/K or more up to 10¹⁹ per cm³ at 600 K and up to 10¹⁹ at 900 K, and the second set's often at heavier doping and lower temperature too. Those values, of which some even have their sign reversed, hang on the gap, and on giving electrons and holes the same relaxation time.", "The highest power factor is sought among the dopings of 10¹⁷ to 10²¹ per cm³ that give the coefficient the carriers' own sign, and leave the Fermi level within 0.5 eV of the gap. At 900 K it is still rising at one of those limits.", "The remaining notes are on the crystal's structure and ground state.", "The crystal lies 42 meV per atom above another structure of this formula, a measured one (COD 9012082) in space group P3_221.", "The ground state's bands, in r²SCAN+rVV10, touch or overlap only slightly, and that functional can close a real gap."]}, "run_times": {"this_property": ["r²SCAN single point, 2 runs (2 atoms): 3 s (6×6×6 k-mesh) and 6 s (16×16×16 k-mesh) on 4 vCPUs (AMD EPYC).", "r²SCAN single point with band energies, 3 runs (2 atoms, 1,024 k-points): from 3 s (bands at 2 k-points) to 8 s (bands at 413 k-points) on 4 vCPUs (AMD EPYC), summing to 17 s.", "r²SCAN+SOC single point with band energies, 5 runs (2 atoms, 1,024 k-points): from 5 s (bands at 10 k-points) to 8 s (bands at 56 k-points) on 4 vCPUs (AMD EPYC), summing to 34 s.", "Gaussian-process model of a hybrid's correction to the bands, 4 runs: 1 to 2 s each on 4 vCPUs (AMD EPYC), summing to 5 s.", "HSE06+SOC single point with band energies, 5 runs (2 atoms, 5×5×5 k-mesh, light settings): from 22 s (bands at 20 k-points) to 2.4 min (bands at 140 k-points) on 16 vCPUs, summing to 4.7 min.", "BoltzTraP2, band interpolation and Boltzmann transport, 2 runs (2 atoms, 8 bands): 63 s (126 irreducible k-points) and 63 s (146 irreducible k-points) on 4 vCPUs (AMD EPYC).", "BoltzTraP2, band interpolation and search for valleys (2 atoms, 8 bands, 126 irreducible k-points): 65 s on 4 vCPUs (AMD EPYC).", "Together these used 93 vCPU-minutes."]}}